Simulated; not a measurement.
{"formula": "Rb3VO(CO3)(O2)2", "space_group": "Cm", "property": "electric field gradients and quadrupole couplings", "method": {"name": "r²SCAN", "program": "dft", "known_error": "In our tests on 74 crystals, 83 quadrupole couplings of various elements lay typically 10% from the measured ones, and within 25% four times in five, though small ones can be far off."}, "notes": ["The gradients are for atoms at rest. Vzz is the tensor's principal value of largest size. A coupling is the size of eQVzz/h, for the isotope's tabulated quadrupole moment Q (Stone, IAEA, INDC(NDS)-0833, 2021). A site's number counts its element's sites in the structure's order.", "The remaining notes are on the crystal's structure and ground state.", "In a chromate or an alkali metal's vanadate, the gap in r²SCAN can be too wide, as four were by 15 to 23% in our tests."], "caution": "Some of these results are doubtful; see the notes after them.", "structure": {"cell": {"a": 9.122, "b": 9.632, "c": 5.845, "beta": 122.93}, "sites": [["Rb", "2a", 0, 0, 0], ["Rb", "4b", 0.0328, 0.282, 0.5473], ["V", "2a", 0.4025, 0, 0.9114], ["C", "2a", 0.7346, 0, 0.252], ["O", "2a", 0.2982, 0, 0.581], ["O", "2a", 0.6387, 0, 0.3513], ["O", "2a", 0.6465, 0, 0.9827], ["O", "2a", 0.8986, 0, 0.3937], ["O", "4b", 0.2925, 0.1334, -0.0013], ["O", "4b", 0.4251, 0.199, 0.9722]], "relaxed_in": "r²SCAN", "starting_structure": "a calculated one from the Open Quantum Materials Database"}, "values": {"sites": {"Rb1": {"Vzz_1e21_V_per_m2": -2.81, "asymmetry": 0.3, "isotope": "87Rb", "quadrupole_coupling_size_MHz": 9.07, "highest_NQR_line_MHz": 4.6}, "Rb2": {"Vzz_1e21_V_per_m2": -4.87, "asymmetry": 0.95, "isotope": "87Rb", "quadrupole_coupling_size_MHz": 15.7, "highest_NQR_line_MHz": 8.97}, "V": {"Vzz_1e21_V_per_m2": 4.85, "asymmetry": 0.52, "Vzz_axis": "at 33° to its shortest bond (to O)", "isotope": "51V", "quadrupole_coupling_size_MHz": 6.1, "highest_NQR_line_MHz": 1.27}, "C": {"Vzz_1e21_V_per_m2": 2.84, "asymmetry": 0.43}, "O1": {"Vzz_1e21_V_per_m2": -1.27, "asymmetry": 0.15, "isotope": "17O", "quadrupole_coupling_size_MHz": 0.784, "highest_NQR_line_MHz": 0.234}, "O2": {"Vzz_1e21_V_per_m2": 10.9, "asymmetry": 0.57, "isotope": "17O", "quadrupole_coupling_size_MHz": 6.77, "highest_NQR_line_MHz": 1.92}, "O3": {"Vzz_1e21_V_per_m2": 10.8, "asymmetry": 0.03, "isotope": "17O", "quadrupole_coupling_size_MHz": 6.7, "highest_NQR_line_MHz": 2.01}, "O4": {"Vzz_1e21_V_per_m2": -11.9, "asymmetry": 0.82, "isotope": "17O", "quadrupole_coupling_size_MHz": 7.38, "highest_NQR_line_MHz": 2.01}, "O5": {"Vzz_1e21_V_per_m2": 25.9, "asymmetry": 0.59, "isotope": "17O", "quadrupole_coupling_size_MHz": 16.1, "highest_NQR_line_MHz": 4.55}, "O6": {"Vzz_1e21_V_per_m2": 28.2, "asymmetry": 0.56, "isotope": "17O", "quadrupole_coupling_size_MHz": 17.4, "highest_NQR_line_MHz": 4.96}}}, "ground_state": {"method": "r²SCAN", "program": "dft", "energy_above_hull_meV_per_atom": 51, "magnetic_order": "none"}, "notes_on_the_results": {"notes": ["By Löwdin's projections, V's d orbitals hold 3.28 electrons, and dxy + dx²−y² − (dxz + dyz)/2 − dz² is +0.09, with z along the axis of Vzz. These counts move charge from anions to cations, so they compare only between sites with like neighbours, and to about 0.03 electron. A positive imbalance makes Vzz more positive, but uneven p orbitals, which aren't counted, often outweigh it.", "Where the asymmetry is near 1, Vzz's sign and axis say little."]}, "run_times": {"this_property": ["r²SCAN single point with electric field gradients (13 atoms, 180 k-points): 32 s on 4 vCPUs (AMD EPYC).", "r²SCAN single point (13 atoms, 180 k-points): 44 s on 4 vCPUs (AMD EPYC).", "Together these used 5.1 vCPU-minutes."]}}